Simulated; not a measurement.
{"property": "capture of carriers at a defect's level", "host": "wurtzite GaN", "formula": "GaN", "space_group": "P6_3mc", "defect": "Zn on a site of Ga next to Zn on a site of Ga", "symbol": "Zn_Ga–Zn_Ga", "level": "(-1/-2)", "series": ["Capture at the levels of Zn_Ga–Zn_Ga in wurtzite GaN", "Capture at the (-1/-2) level of Zn_Ga in wurtzite GaN, alone and with a neighbouring defect"], "method": "Every value is calculated by DFT, and not measured, in our plane-wave PAW DFT code. Each is under its method's name: the screened hybrid HSE06; DD-r²SCAN, which is r²SCAN with a share of 1/ε∞ = 0.184 of unscreened exact exchange; the middle-range hybrid HISS; or plain r²SCAN, whose gap is too narrow. The cell has 156 sites, on r²SCAN's lattice, with one mean-value k-point and smooth cutoffs centred on 480 eV (HSE06 and HISS) and 510 eV (DD-r²SCAN and r²SCAN). Each charge's start came from a search of many sites, shapes and spins in r²SCAN and HSE06, on an earlier build. HSE06 relaxed those starts. To find two states that a downhill path joins, one charge's structure is then given the other charge and relaxed. Each method relaxed both states at those spins, and followed each along the line through the minima, with closed shells kept unpolarised. Lower electronic states were searched for at both minima's structures, and not at the other points. The points take a looser SCF tolerance than the default, which moved a test's energy by under 0.2 meV. Where the carrier leaves its orbital on the defect, the difference of the two curves is extended as a straight line. Levels have Kumagai and Oba's correction (Phys. Rev. B 89, 195205), and count from that method's own band edges. The ions beyond the cell are added, as a second vibration that a point charge displaces, to the relaxation energies, Huang–Rhys factors, light, barriers and cross-sections. Cross-sections follow Alkauskas, Yan and Van de Walle (Phys. Rev. B 90, 075202), on each method's anharmonic curves. All take HSE06's electron–phonon coupling with the bands within 26 meV of the edge, uncorrected for the cell's charge, and a point charge's Sommerfeld factor at HSE06's harmonic mean mass. That analysis is by our own code. There is no spin–orbit coupling, dispersion term, vibrational entropy or narrowing of the gap by vibrations.", "lab_check": {"result": "This kind missed most of the marks that were set before it was compared with measurements. Only its levels passed. The figures are HSE06's, mostly for Si, Ge and GaN, and no gate oxide or silicon nitride was checked.", "levels": "Passed in HSE06 and DD-r²SCAN, and missed in the other two. 55 of 57 were found, and missed by 0.13 eV on average (10% of the gap), and by up to 0.67. DD-r²SCAN's missed by 0.13, HISS's by 0.18 and r²SCAN's by 0.28. Differences within a host missed by 0.14 eV, which is 90% of their mean size, though those over 0.2 eV had the right sign in 93% of pairs. The only three in oxides (Ga₂O₃ and ZnO) were all about 0.4 eV too shallow (34 to 71% of their depth). HSE06's gaps of GaN and AlN are 8% too narrow, and the other hybrids' 5 to 16% too wide. Oxides' gaps may be further off.", "relaxation_energies": "Missed. 20 were too large by 0.17 eV on average (53% of the measured mean), as an offset and not a factor, and the other hybrids' were larger still. In GaN about 0.07 eV of that comes from how the measured ones are defined. Changes within a host were good to 28%, and those over 0.1 eV had the right sign in 96% of pairs. Ten phonon energies were 37% too low, largely as they leave out the ions beyond the cell.", "light": "Missed. All 16 energies were too low, by 0.45 eV on average (17%; DD-r²SCAN's missed by 12% and HISS's by 11%) and by up to 1.3 in ZnO, though changes over 0.2 eV within a host all had the right sign. Ten widths in GaN were within 11% on average, but their order was unreliable.", "cross_sections": "Missed badly. 30 of 44 got a value. The 16 that release under three times their relaxation energy were off by a median factor of 10, and by up to 10⁵. The other 14 were off by a median factor of about 6,000, and by up to 10¹⁰ or more, nearly all too low, as were all 7 at attractive centres.", "barriers": "Missed. The cross-sections' own had a value for only 11, which missed by 0.02 eV on average, or as much as their size. Of the 16 classical barriers on the curves, 8 were under 0.1 eV, and the rest were 0.12 to 2.3 eV. So a high barrier or a small cross-section here doesn't show that the real capture is slow."}, "known_error": "A random sample, of 69 levels of 25 defects, was repeated in HSE06 in a cell about twice as large, at one k-point. In gaps over 2 eV the levels moved by 0.3% of the gap on average, the relaxation energies by 1.5% of their mean and the barriers by 5% of theirs. In narrower gaps those were 1.3%, 7% and 27%, the last mostly in a few cases. Cross-sections typically moved under twofold, but at worst by over 10⁵ (in Ge). By the later, fuller set of those repeats, about one in nine distances between the minima, and one in seven Huang–Rhys factors, moved by 10% or more. Searching 26 crossings in all coordinates changed their barriers by about 20% of their mean, and lowered 5 by over 0.1 eV. In a small cell, VASP's HSE06 repeated 172 sums of the two relaxation energies to 0.3% of their mean in the wider gaps, and to 0.5% in the narrower. In one more it ended in another electronic state, and was 55% higher. A barrier that rests on an extended curve is rough. Searching 61 defects again, with three times the random moves, found a lower state at 7 of their 183 stable charges (4%).", "definitions": "Q is the mass-weighted distance along the straight line from the higher charge's minimum (x = 0) to the lower's (x = 1). A charge's relaxation energy is its energy at the other's structure above its own minimum. Its phonon energy is from the cell's curvature along Q about that minimum, and its Huang–Rhys factor counts the phonons in its relaxation. A barrier on the curves is the least classical energy at which the two states meet, with the carrier at its band's edge. Tunnelling or a crossing off the line can make a real activation energy far lower, and a repulsive centre's field adds to it. Marcus's is (released − λ)²/4λ, for the mean relaxation energy λ, where the two are within twofold. A capture is inverted if it releases more than the final charge's relaxation energy. Light's energies are vertical ones, between the level and that band's edge. They're given where they lie in the gap and both charges keep the carrier on the defect, and don't show that it glows. A width is at half height, for a Gaussian. It takes one vibration along the line for all those in the cell, and so is narrower than they would give wherever soft and stiff ones both take part. A cross-section is for direct capture by many phonons alone, into one final structure, and is the coefficient over √(3kT/m), with the density-of-states mass. It leaves out capture through excited or hydrogen-like states, other vibrations, Auger capture and light, so a real one can be far larger. The carrier is taken to be in its band, though many oxides trap holes by themselves. A host's atom between the sites, with an empty site beside it, has sometimes just swung aside by about 1 Å, with its bonds whole. A small v is a vacancy.", "notes_with_values_in_HSE06_unless_they_name_another_method": ["Some of these results are doubtful; see the notes after them."], "band_gap_eV": {"HSE06": 3.21, "DD-r²SCAN": 3.69, "HISS": 4.06, "r²SCAN": 2.36}, "level_above_valence_band_eV": {"HSE06": 1.13, "DD-r²SCAN": 1.39, "HISS": 1.44, "r²SCAN": 0.85}, "distance_between_the_minima_u½Å": {"HSE06": 1.41, "DD-r²SCAN": 1.52, "HISS": 1.86, "r²SCAN": 0.91}, "longest_move_of_an_atom_Å": {"HSE06": 0.08, "DD-r²SCAN": 0.09, "HISS": 0.12, "r²SCAN": 0.05}, "part_of_each_relaxation_energy_from_ions_beyond_the_cell_eV": 0.14, "states": [{"charge": -1, "net_spin_μB": 1, "structure_in_HSE06": "One Zn lies on a 4-fold site of Ga, with 4 N at 1.99 to 2.06 Å. One Zn lies on a 4-fold site of Ga, with 4 N at 1.99 to 2.07 Å. Those two atoms are 3.21 Å apart.", "relaxation_energy_eV": {"HSE06": 0.38, "DD-r²SCAN": 0.41, "HISS": 0.56, "r²SCAN": 0.26}, "phonon_energy_meV": {"HSE06": 32, "DD-r²SCAN": 32, "HISS": 32, "r²SCAN": 34}, "Huang_Rhys_factor": {"HSE06": 8.9, "DD-r²SCAN": 9.9, "HISS": 15.0, "r²SCAN": 4.9}}, {"charge": -2, "net_spin_μB": 0, "structure_in_HSE06": "One Zn lies on a 4-fold site of Ga, with 4 N at 1.98 to 2.04 Å. One Zn lies on a 4-fold site of Ga, with 4 N at 1.98 to 2.04 Å. Those two atoms are 3.15 Å apart.", "relaxation_energy_eV": {"HSE06": 0.48, "DD-r²SCAN": 0.54, "HISS": 0.71, "r²SCAN": 0.29}, "phonon_energy_meV": {"HSE06": 39, "DD-r²SCAN": 39, "HISS": 39, "r²SCAN": 39}, "Huang_Rhys_factor": {"HSE06": 10.0, "DD-r²SCAN": 12.0, "HISS": 16.0, "r²SCAN": 5.4}}], "electron_capture": {"reaction": "Zn_Ga–Zn_Ga(-1) + e⁻ → Zn_Ga–Zn_Ga(-2)", "centre": "repulsive", "energy_released_eV": {"HSE06": 2.09, "DD-r²SCAN": 2.3, "HISS": 2.62, "r²SCAN": 1.52}, "Marcus's_barrier_eV": {"HSE06": 1.61, "DD-r²SCAN": 1.77, "HISS": 1.55, "r²SCAN": 1.4}, "emitted_light_eV": {"HSE06": 1.61, "DD-r²SCAN": 1.77, "HISS": 1.91, "r²SCAN": 1.22}, "its_width_at_0_K_eV": {"HSE06": 0.39, "DD-r²SCAN": 0.41, "HISS": 0.44, "r²SCAN": 0.33}, "absorbed_light_that_frees_the_carrier_eV": {"HSE06": 2.46, "DD-r²SCAN": 2.71, "HISS": 3.18, "r²SCAN": 1.77}, "doubts_on_the_cross_section": "In HSE06 the capture releases over three times its relaxation energy, where one vibration gives far too little, and other routes usually take over. The coupling along the line is very weak, as it is where symmetry forbids it, so other vibrations, or a band just past the edge, may carry the capture.", "direct_multiphonon_cross_section_at_300_K_cm²": {"HSE06": "under 1e-24", "DD-r²SCAN": "under 1e-24", "HISS": "under 1e-24", "r²SCAN": "under 1e-24"}, "in_HSE06": {"coupling_eV_per_u½Å": 0.0005, "coupling_taken_at": "Zn_Ga–Zn_Ga(-2)", "Sommerfeld_factor_at_300_K": 0.034}}, "hole_capture": {"reaction": "Zn_Ga–Zn_Ga(-2) + h⁺ → Zn_Ga–Zn_Ga(-1)", "centre": "attractive", "energy_released_eV": {"HSE06": 1.13, "DD-r²SCAN": 1.39, "HISS": 1.44, "r²SCAN": 0.85}, "barrier_rests_on_an_extended_curve_in": "HSE06, DD-r²SCAN, HISS and r²SCAN", "Marcus's_barrier_eV": {"HSE06": 0.29, "DD-r²SCAN": 0.44, "HISS": 0.25, "r²SCAN": 0.3}, "emitted_light_eV": {"HSE06": 0.75, "DD-r²SCAN": 0.98, "HISS": 0.88, "r²SCAN": 0.59}, "its_width_at_0_K_eV": {"HSE06": 0.32, "DD-r²SCAN": 0.33, "HISS": 0.36, "r²SCAN": 0.3}, "absorbed_light_that_frees_the_carrier_eV": {"HSE06": 1.61, "DD-r²SCAN": 1.92, "HISS": 2.15, "r²SCAN": 1.14}, "doubts_on_the_cross_section": "In HSE06 the capture releases over three times its relaxation energy, where one vibration gives far too little, and other routes usually take over. An attractive centre often captures much faster through its hydrogen-like states.", "direct_multiphonon_cross_section_at_300_K_cm²": {"HSE06": 1.1e-15, "DD-r²SCAN": 2.5e-17, "HISS": 2.6e-16, "r²SCAN": 4.2e-15}, "its_range_among_the_hybrids_in_decades": 1.6, "in_HSE06": {"coupling_eV_per_u½Å": 0.1, "coupling_taken_at": "Zn_Ga–Zn_Ga(-1)", "Sommerfeld_factor_at_300_K": 23.0, "coefficient_at_300_K_cm³_per_s": 1.1e-08, "cross_section_cm²": {"150 K": 1.2e-15, "450 K": 1.8e-15}, "its_activation_energy_near_300_K_eV": 0.02}}, "agreement_between_methods": {"the_level_lies": {"in the gap's lower half": "HSE06, DD-r²SCAN, HISS and r²SCAN"}, "the_lower_barrier_on_the_curves_is": {"the hole's": "HSE06, DD-r²SCAN, HISS and r²SCAN"}, "the_electron's_capture_is": {"inverted": "HSE06, DD-r²SCAN, HISS and r²SCAN"}, "the_hole's_capture_is": {"inverted": "HSE06, DD-r²SCAN, HISS and r²SCAN"}, "range_of_λ_among_the_hybrids_as_percent_of_its_mean": 40}, "atoms_in_HSE06": {"orbital_that_takes_the_carrier": "By Löwdin's projections at x = 0.5 and one k-point, which can make like atoms differ, it has 45% on N7 (mostly p), 10% on N6 (mostly p) and 10% on N5 (mostly p), and 4% on the half of the atoms that is furthest from the defect.", "bonds_and_near_distances_that_change_most_Å_from_-1_to_-2": ["N7–Zn2 2.071 → 1.980", "N7–Zn1 2.063 → 1.980", "N7–Ga2 1.919 → 1.869", "Ga1–N7 1.926 → 1.877", "N1–Zn2 1.992 → 2.035", "N2–Zn1 1.992 → 2.034"], "columns": "atom | place at x = 0, in Å from the defect's middle | move to x = 1, in Å | moments at x = 0 and 1, in μB | Bader charges likewise", "nearest_atoms": ["Zn1 | -1.61 0.00 0.00 | 0.03 -0.06 -0.04 | 0.06 0.00 | 1.13 1.12", "Zn2 | 1.61 0.00 0.00 | -0.03 -0.06 -0.04 | 0.06 0.00 | 1.13 1.12", "N1 | 1.58 1.86 -0.71 | 0.01 0.00 0.00 | 0.01 0.00 | -1.67 -1.68", "N2 | -1.59 1.86 -0.71 | -0.01 0.00 0.00 | 0.01 0.00 | -1.67 -1.68", "N3 | 1.58 -0.06 2.00 | 0.01 0.00 0.00 | 0.01 0.00 | -1.67 -1.68", "N4 | -1.59 -0.06 2.00 | -0.01 0.00 0.00 | 0.01 0.00 | -1.67 -1.68", "N5 | 3.20 -1.01 -0.70 | 0.06 0.00 0.00 | 0.09 0.00 | -1.63 -1.68", "N6 | -3.21 -1.01 -0.71 | -0.06 0.00 0.00 | 0.09 0.00 | -1.63 -1.68", "N7 | -0.01 -1.06 -0.75 | 0.00 0.02 0.02 | 0.51 0.00 | -1.35 -1.66", "Ga1 | 0.00 -0.98 -2.67 | 0.00 0.01 0.07 | 0.01 0.00 | 1.69 1.68", "Ga2 | 0.00 -2.85 -0.04 | 0.00 0.06 -0.02 | 0.01 0.00 | 1.69 1.68"]}, "curves_in_HSE06": {"columns": "x | Q in u½Å | the cell's energy in eV above its own minimum, of Zn_Ga–Zn_Ga(-1) | of Zn_Ga–Zn_Ga(-2). Brackets mark a point that the curve leaves out, as one charge's electrons are changing their state there or before it, and a dash one that wasn't obtained.", "points": ["-3.28 | -4.62 | 2.591 | 5.367", "-2.39 | -3.37 | 1.395 | 3.510", "-1.57 | -2.21 | 0.600 | 2.080", "-0.77 | -1.08 | 0.143 | 1.019", "0.00 | 0.00 | 0.000 | 0.337", "0.25 | 0.35 | 0.015 | 0.192", "0.50 | 0.70 | 0.059 | 0.086", "0.75 | 1.06 | 0.132 | 0.022", "1.00 | 1.41 | 0.232 | 0.000", "1.63 | 2.30 | (0.603) | 0.146", "2.28 | 3.21 | (1.169) | 0.611", "2.92 | 4.11 | – | 1.412", "3.57 | 5.03 | – | 2.614"]}, "host_crystal": {"primitive_cell_Å": ["3.1839 0.0000 0.0000", "-1.5920 2.7574 0.0000", "0.0000 0.0000 5.1846"], "supercell_matrix": [[3, -1, 1], [-2, -3, 2], [1, -2, -2]], "nearest_image_Å": 12.6, "means_over_directions_in_r²SCAN": {"optical_permittivity": 5.43, "static_permittivity": 9.95, "mean_longitudinal_optical_phonon_meV": 91}, "masses_of_one_band_and_valley_in_HSE06": {"electron": {"density_of_states": 0.2, "harmonic_mean": 0.2}, "hole": {"density_of_states": 1.4, "harmonic_mean": 0.51}}}, "notes_on_the_results": {"notes_with_values_in_HSE06_unless_they_name_another_method": ["In the search for starts this pair at -2 lay above its separated parts at every Fermi level, so there it isn't bound, and would last only while they can't move."]}, "run_times": ["HSE06 relaxation and search for lower electronic states in our DFT code, 3 runs (156 atoms): 19 to 25 s each on one H100.", "HSE06 in our DFT code: both charges' relaxations, the points of both curves, and the searches for lower electronic states (156 atoms): 162 s on one H100.", "HSE06 relaxation of the perfect supercell, and band edges in the primitive cell, in our DFT code (156 atoms): 19 s on one H200.", "HSE06 electron–phonon couplings with the band edges in our DFT code (156 atoms): 125 s on one H100.", "DD-r²SCAN in our DFT code: both charges' relaxations, the points of both curves, and the searches for lower electronic states (156 atoms): 219 s on one H100.", "DD-r²SCAN relaxation of the perfect supercell, and band edges in the primitive cell, in our DFT code (156 atoms): 17 s on one H200.", "HISS in our DFT code: both charges' relaxations, the points of both curves, and the searches for lower electronic states (156 atoms): 217 s on one H100.", "HISS relaxation of the perfect supercell, and band edges in the primitive cell, in our DFT code (156 atoms): 28 s on one H200.", "r²SCAN in our DFT code: both charges' relaxations, the points of both curves, and the searches for lower electronic states (156 atoms): 753 s on 32 vCPUs (AMD EPYC 9755).", "r²SCAN relaxation of the perfect supercell, and band edges in the primitive cell, in our DFT code (156 atoms): 12 s on one H200."]}